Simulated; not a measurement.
{"formula": "C12H20N2O", "space_group": "P2_1", "property": "relaxed structure and formation energy", "method": {"name": "r²SCAN+rVV10", "program": "dft", "known_error": "On molecular and organic crystals with hydrogen in our tests, none with a Hubbard U, it put 14 formation energies 0.1 eV per atom below their measured enthalpies, and made volumes 5% too small, on average. Its competing phases and elements may have used any of our builds. Put on one zero, their energies agreed within 0.13 meV per atom in nine of ten, but about one magnetic run in fifty ended in another state."}, "notes": ["The hull is built from a list of measured and predicted phases of these elements, in the same method. Most of those were relaxed by a learned potential and then loosely by DFT, which in a few left the potential's cell as it was.", "The formation energy leaves out zero-point energy, which matters with so much hydrogen, and in our tests those of compounds rich in N–H bonds lay 0.06 to 0.19 eV per atom below their measured enthalpies.", "The cohesive energy is relative to free atoms, and not to free molecules.", "An organic compound can lie far above the hull and still keep, since its bonds change only over high barriers.", "The groups are judged by their atoms' distances, and leave out bonds to metals.", "A label such as C1 counts that element's sites, in the structure's order.", "The formation energy is relative to graphite, H₂ molecules, O₂ molecules and N₂ molecules.", "Our list of phases has no other structure of this formula, so none was compared.", "In a crystal of molecules, the gap in r²SCAN+rVV10 was typically 35 to 45% narrower than by G₀W₀ in our tests."], "values": {"formation_energy_eV_per_atom": -0.17, "energy_above_hull_meV_per_atom": 117, "cohesive_energy_eV_per_atom": 4.5, "band_gap_eV": 3.4, "gap_is_direct": false, "least_direct_gap_eV": 3.42, "density_g_per_cm3": 1.24, "volume_Å3_per_atom": 7.96, "magnetic_order": "none", "covalent_groups_of_non_metals_per_formula_unit": {"C12H20N2O": 1}, "dimensions_of_bonding": 0, "is_polar": true, "nearest_neighbours_Å": {"H–O": 1.0, "H–N": 1.02, "C–H": 1.08, "C–N": 1.37}, "neighbours": {"C1, C2, C3, C4 and C6": "1 H at 1.08 to 1.09 Å and 2 C at 1.39 to 1.41 Å (C–C–C 119 to 121°)", "C5": "1 N at 1.37 Å and 2 C at 1.41 Å", "C7 and C10": "2 H at 1.09 to 1.10 Å (107° apart), 1 N at 1.44 to 1.46 Å and 1 C at 1.52 to 1.53 Å (N–C–C 112 to 116°)", "C8 and C11": "3 H at 1.09 Å and 1 C at 1.52 to 1.53 Å", "C9": "1 H at 1.10 Å, 1 O at 1.42 Å and 2 C at 1.52 and 1.53 Å", "C12": "1 H at 1.10 Å, 1 N at 1.48 Å and 2 C at 1.52 and 1.53 Å", "H1, H2, H3, H4, H5, H6, H7, H9, H10, H11, H12, H13, H14, H15, H17, H18 and H19": "1 C at 1.08 to 1.10 Å", "H8": "1 N at 1.02 Å, facing 1 O at 1.98 Å (N–H···O 165°)", "H16": "1 N at 1.02 Å, facing 1 N at 2.61 Å (N–H···N 128°)", "H20": "1 O at 1.00 Å, facing 1 N at 1.78 Å (O–H···N 173°)", "O": "1 H at 1.00 Å and 1 C at 1.42 Å", "N1 and N2": "1 H at 1.02 Å and 2 C at 1.37 to 1.48 Å (C–N–C 114 to 124°)"}, "lowest_mixture_of_other_formulas": [{"formula": "CH4", "space_group": "I-43m", "share_of_atoms": 0.429, "formation_energy_eV_per_atom": -0.258, "structure_is_from": "the Materials Project"}, {"formula": "C", "share_of_atoms": 0.257}, {"formula": "NH3·H2O", "space_group": "Pbca", "share_of_atoms": 0.2, "formation_energy_eV_per_atom": -0.675}, {"formula": "NH3", "space_group": "P2_13", "share_of_atoms": 0.114, "formation_energy_eV_per_atom": -0.365, "structure_is_from": "the Materials Project"}], "energy_above_that_mixture_meV_per_atom": 117}, "structure": {"cell": {"a": 8.385, "b": 6.308, "c": 10.903, "beta": 104.92}, "sites": [["C", "2a", 0.0069, 0, 0.3314], ["C", "2a", 0.0392, 0.2202, 0.8726], ["C", "2a", 0.0638, 0.6643, 0.244], ["C", "2a", 0.0936, 0.5546, 0.7868], ["C", "2a", 0.0906, 0.8045, 0.3482], ["C", "2a", 0.1178, 0.4168, 0.8895], ["C", "2a", 0.2411, 0.8795, 0.5713], ["C", "2a", 0.3434, 0.1622, 0.1971], ["C", "2a", 0.361, 0.0609, 0.5659], ["C", "2a", 0.4004, 0.1735, 0.6934], ["C", "2a", 0.3926, 0.8616, 0.0611], ["C", "2a", 0.4568, 0.9791, 0.1867], ["H", "2a", 0.0232, 0.1105, 0.4096], ["H", "2a", 0.0572, 0.1099, 0.9514], ["H", "2a", 0.125, 0.5109, 0.2566], ["H", "2a", 0.1521, 0.7094, 0.7992], ["H", "2a", 0.1296, 0.9452, 0.592], ["H", "2a", 0.1959, 0.4622, 0.9809], ["H", "2a", 0.217, 0.1061, 0.1856], ["H", "2a", 0.2821, 0.6338, 0.4556], ["H", "2a", 0.3006, 0.7777, 0.6511], ["H", "2a", 0.2875, 0.2468, 0.7061], ["H", "2a", 0.2726, 0.7904, 0.0582], ["H", "2a", 0.3042, 0.1735, 0.4904], ["H", "2a", 0.3422, 0.2779, 0.1223], ["H", "2a", 0.3844, 0.2417, 0.2887], ["H", "2a", 0.3745, 0.9708, -0.0192], ["H", "2a", 0.3646, 0.7686, 0.2911], ["H", "2a", 0.4397, 0.0537, 0.7685], ["H", "2a", 0.4196, 0.5405, 0.8089], ["H", "2a", 0.4767, 0.737, 0.0475], ["H", "2a", 0.4919, 0.9416, 0.453], ["O", "2a", 0.4897, 0.4827, 0.4557], ["N", "2a", 0.196, 0.7443, 0.4611], ["N", "2a", 0.4756, 0.8398, 0.2983]], "relaxed_in": "r²SCAN+rVV10", "before_relaxation": {"source": "a measured one from the Crystallography Open Database", "space_group": "P2_1", "cell": {"a": 8.768, "b": 6.466, "c": 11.168, "beta": 105.29}, "sites": [["C", "2a", 0.0142, 0, 0.3331], ["C", "2a", 0.028, 0.2239, 0.8595], ["C", "2a", 0.074, 0.6747, 0.2551], ["C", "2a", 0.0857, 0.5452, 0.7822], ["C", "2a", 0.0983, 0.8139, 0.3533], ["C", "2a", 0.1063, 0.4089, 0.8776], ["C", "2a", 0.2441, 0.9003, 0.5712], ["C", "2a", 0.3457, 0.1564, 0.1993], ["C", "2a", 0.3606, 0.0738, 0.5667], ["C", "2a", 0.3964, 0.1906, 0.6885], ["C", "2a", 0.4017, 0.8661, 0.0701], ["C", "2a", 0.4586, 0.9831, 0.1919], ["H", "2a", 0.0254, 0.0944, 0.3977], ["H", "2a", 0.043, 0.1299, 0.9245], ["H", "2a", 0.1261, 0.5481, 0.2661], ["H", "2a", 0.1395, 0.6706, 0.7945], ["H", "2a", 0.1477, 0.9626, 0.5815], ["H", "2a", 0.1733, 0.4412, 0.9548], ["H", "2a", 0.2421, 0.1004, 0.1915], ["H", "2a", 0.278, 0.675, 0.461], ["H", "2a", 0.2885, 0.8176, 0.6446], ["H", "2a", 0.3002, 0.2555, 0.6972], ["H", "2a", 0.306, 0.7934, 0.0691], ["H", "2a", 0.3129, 0.1683, 0.4985], ["H", "2a", 0.3417, 0.2532, 0.1334], ["H", "2a", 0.3816, 0.2255, 0.2778], ["H", "2a", 0.3821, 0.9621, 0.0021], ["H", "2a", 0.393, 0.792, 0.299], ["H", "2a", 0.4314, 0.0934, 0.7563], ["H", "2a", 0.4391, 0.5457, 0.8067], ["H", "2a", 0.4813, 0.769, 0.0621], ["H", "2a", 0.49, 0.954, 0.481], ["O", "2a", 0.4952, 0.4955, 0.45], ["N", "2a", 0.2024, 0.7635, 0.4659], ["N", "2a", 0.482, 0.8496, 0.3024]]}}, "measured": ["Measured at an unlisted temperature: a = 8.768 Å, b = 6.466 Å, c = 11.168 Å and β = 105.29° (Hou et al., Acta Crystallographica E, 2012; COD 2234387). The relaxed volume is 8.8% smaller. In the measured cell, the relaxed fractional coordinates put every atom but H within 0.18 Å of its measured place, and every H within 0.36 Å. A measured place of H is often rough, above all where it was found with X-rays, which hardly see H and put it too near the atom that it is bonded to."], "notes_on_the_results": {"notes": ["DFT reaches this structure both by itself and after a learned potential has taken the relaxation's first steps. No distortion of lower symmetry was looked for, except any that an order of spins or orbitals brings, so the crystal may be unstable against one.", "Its volume ends 9% smaller than in the measured structure from which it began. The calculation leaves out thermal and zero-point expansion.", "The strongest bonds, judged by their lengths, form separate C₁₂H₂₀ON₂ groups, and the shortest contact between those is H–N at 1.78 Å. Between atoms other than H it is O–N at 2.77 Å.", "No moments survive from a start with parallel spins.", "The band gap is indirect, from the zone-boundary point k = (0, 0, 0.5) to Γ. At their nearest, the two edges' k-points lie 0.30 Å⁻¹ apart. The least direct gap lies at Γ. Here k is in the reciprocal axes of the conventional cell."]}, "run_times": {"relaxation_and_ground_state": ["The learned potential PET-MAD, first guess at the structure, which DFT may not use (70 atoms): 34 s on 4 vCPUs (Intel Xeon).", "r²SCAN+rVV10 single point, 2 runs (70 atoms, 18 k-points, spin-polarised): 15 to 20 s each on 16 vCPUs (AMD EPYC).", "r²SCAN+rVV10 relaxation, 5 runs (70 atoms): from 11 s (18 k-points, 2 steps) to 39 s (18 k-points, 13 steps) on 16 vCPUs, summing to 1.9 min.", "r²SCAN+rVV10 single point with band energies, 2 runs (70 atoms, 18 k-points): 15 s (bands at 21 k-points) and 37 s (bands at 56 k-points) on 16 vCPUs (AMD EPYC).", "Together these used 56 vCPU-minutes."]}}